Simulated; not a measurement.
{"formula": "Ac2GeAt2", "space_group": "R-3m", "property": "one free layer's structure and bands, and the energy to peel it off the crystal", "method": {"name": "r²SCAN+rVV10, with HSE06 for the gap that is marked so", "program": "dft", "known_error": "In our tests its exfoliation energies lay within the wide scatter of measurements for three crystals and 35% under the one measurement for a fourth, the gaps of 11 monolayers were on average a fifth narrower than tunnelling spectra give on a substrate (which itself narrows them), and the ionisation energies of three dichalcogenides were within 0.15 eV of the usual values on a substrate, so that with the narrow gaps their affinities came out 0.4 to 0.6 eV too large, while wide-gap BN's ionisation energy was 1.5 eV too small. Those tests were all without HSE06."}, "notes": ["The layer's other figures leave out spin–orbit coupling.", "The layer was relaxed with about 14 Å of vacuum between its images, keeping its symmetry, and wasn't tested for distortions or unstable vibrations. Its cell is converged to about 0.3% by its stress, with any steps made between relaxations in fixed cells.", "The space group and the ground state are the bulk crystal's, as are the sizes of the errors in the later notes, though their warnings about the method hold for the layer too.", "The remaining notes are on the crystal's structure and ground state.", "Nearly all the compounds of At from which the hull is built are copies of like elements' compounds, so a missing competing phase is likelier than usual.", "Spin–orbit coupling, left out unless a result names it, is strong in At. In our r²SCAN tests it raised four astatides' formation energies by 0.2 eV per At atom, lowered KAtF₄'s by as much, and narrowed the astatides' gaps by up to 0.9 eV.", "With spin–orbit coupling a gap in r²SCAN+rVV10 is usually too narrow, so it needn't be nearer the real one than the gap without."], "caution": "Some of these results are doubtful; see the notes after them.", "values": {"exfoliation_energy_meV_per_Å2": 13.1, "exfoliation_energy_meV_per_atom": 50, "layer_band_gap_eV": 0.69, "layer_gap_is_direct": true, "layer_valence_top_at": "M", "layer_conduction_bottom_at": "M", "layer_band_gap_hse06_eV": 0.88, "layer_band_gap_with_spin_orbit_eV": 0.57, "layer_ionisation_energy_eV": 4.83, "layer_electron_affinity_eV": 4.14, "layer_magnetic_order": "none", "layer_thickness_between_outermost_nuclei_Å": 7.95, "layer_strain_when_freed_percent": 0.0, "layer_spacing_in_the_crystal_Å": 11.3, "shortest_contact_between_layers_Å": 4.31}, "structure": {"free_layer": {"layer_group_in_its_standard_setting": "p-3m1", "cell": {"a": 4.665, "b": 4.665, "gamma": 120.0}, "columns": ["element", "x", "y", "height_Å"], "atoms": [["Ac", 0.6667, 0.3333, -1.724], ["Ac", 0.3333, 0.6667, 1.724], ["Ge", 0.0, 0.0, 0.0], ["At", 0.3333, 0.6667, -3.975], ["At", 0.6667, 0.3333, 3.975]], "relaxed_in": "r²SCAN+rVV10"}, "bulk_crystal": {"cell": {"a": 4.665, "c": 33.914}, "sites": [["Ac", "6c", 0, 0, 0.3841], ["Ge", "3a", 0, 0, 0], ["At", "6c", 0, 0, 0.2162]], "relaxed_in": "r²SCAN+rVV10", "starting_structure": "a guess, made by putting other elements into another crystal's structure, with its cell estimated from like compounds, by learned potentials and a fit to DFT's volumes"}}, "ground_state": {"method": "r²SCAN+rVV10", "program": "dft", "energy_above_hull_meV_per_atom": 0, "magnetic_order": "none"}, "notes_on_the_results": {"notes": ["Where the edges lie is less sure than the gap, since other valleys may come close.", "In HSE06, by the DFT code, at the same positions and without spin–orbit coupling, the layer's gap is 0.88 eV, direct or nearly so. The crystal's gap in HSE06 is 0.85 eV.", "In the DFT code's r²SCAN+rVV10, the layer's gap is 0.57 eV with spin–orbit coupling and 0.69 eV without. The gaps alone don't show whether it has inverted the bands.", "The shortest contact between the crystal's layers is At–At, which may be partly a chemical bond, unlike those in the van der Waals crystals of our tests.", "The remaining notes are on the crystal's structure and ground state.", "At its size, the gap in r²SCAN+rVV10 is typically 20 to 40% too narrow, by our tests, and can be under half the real one."]}, "run_times": {"this_property": ["r²SCAN+rVV10 single point, 7 runs (5 atoms): from 24 s (36 k-points, cell with vacuum) to 67 s (196 k-points) on 4 vCPUs (Intel Xeon), summing to 4.4 min.", "r²SCAN+rVV10 relaxation in a fixed cell (5 atoms, 49 k-points, cell with vacuum, 4 steps): 40 s on 4 vCPUs (AMD EPYC).", "r²SCAN+rVV10 single point with band energies, 4 runs (5 atoms, 49 k-points, cell with vacuum): from 28 s (bands at 10 k-points) to 42 s (bands at 39 k-points) on 4 vCPUs (Intel Xeon), summing to 2.3 min.", "HSE06 single point with band energies, 2 runs (5 atoms): 29 s (36 k-points, bands at 3 k-points, cell with vacuum) and 29 s (100 k-points, bands at 2 k-points) on 32 vCPUs.", "r²SCAN+rVV10+SOC single point with band energies, 2 runs (5 atoms, 36 k-points, cell with vacuum): 25 s (bands at 8 k-points) and 7.3 min (with a search for the band edges over many further k-points) on 16 vCPUs.", "Together these used 3.1 vCPU-hours."]}}